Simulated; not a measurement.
{"formula": "HgZr(AsO4)2", "space_group": "C2/m", "property": "refractive index and optical absorption", "method": {"name": "r²SCAN by independent particles, moved to HSE06's gap, without excitons, local fields, phonons or spin–orbit coupling", "program": "dft", "known_error": "In our tests on 54 crystals with direct gaps over 1.2 eV, it missed the refractive index measured below the gap by 3% on average, while Abbe numbers were about a quarter too high, and absorption near the edge was often only half the measured."}, "notes": ["If p, d or f levels of Hg form a band edge, spin–orbit coupling mixes them, which can brighten a weak or forbidden transition, though not one that parity forbids, and can shrink the spread between polarisations.", "The remaining notes are on the crystal's structure and ground state.", "The gap in r²SCAN is typically 20 to 30% too narrow, by our tests."], "structure": {"cell": {"a": 8.936, "b": 5.674, "c": 7.616, "beta": 99.95}, "sites": [["Hg", "2a", 0, 0, 0], ["Zr", "2c", 0, 0, 0.5], ["As", "4i", 0.3253, 0, 0.2772], ["O", "4i", 0.2105, 0, 0.4292], ["O", "4i", 0.2292, 0, 0.0656], ["O", "8j", 0.0629, 0.259, 0.6964]], "relaxed_in": "r²SCAN", "starting_structure": "a calculated one, made by putting other elements into a structure from the Materials Project or the Crystallography Open Database and relaxing it with the learned potential PET-OMat"}, "values": {"refractive_index_at_long_wavelengths": 1.77, "electronic_permittivity": 3.14, "refractive_index_at_589_nm": 1.8, "refractive_index_at_589_nm_by_polarisation": {"along b": 1.75, "nearly perpendicular to the ab plane": 1.79, "at 5° from a": 1.86}, "birefringence_at_long_wavelengths": 0.1, "birefringence_at_589_nm": 0.108, "abbe_number": 41, "onset_of_direct_absorption_at_1_per_μm_eV": 5.56, "onset_above_band_gap_eV": 0.85, "onset_of_direct_absorption_at_10_per_μm_eV": 6.09, "direct_absorption_at_589_nm_per_μm": 0, "efficiency_of_an_ideal_solar_cell_0.5_μm_thick_by_direct_absorption_percent": 0.0}, "ground_state": {"method": "r²SCAN", "program": "dft", "energy_above_hull_meV_per_atom": 0, "magnetic_order": "none"}, "notes_on_the_results": {"notes": ["Every transition is moved up by 1.27 eV, which makes the least direct gap 4.96 eV, as in HSE06. The band gap in HSE06 is 4.71 eV, and without phonons nothing is absorbed between the two.", "The transition across r²SCAN's least direct gap, at Γ, is forbidden or nearly so: its Kane energy 2|p|²/m is under 0.01 eV. The first transition at that point whose mean Kane energy is 1 eV or more lies 0.83 eV higher.", "Direct absorption that is under 1 per μm, but can still matter in a thick piece, begins at the least direct gap of 4.96 eV.", "Some polarisation reaches 1 per μm at 5.41 eV, and at 5.72 eV all of them do, a spread of 0.31 eV. The first polarisation lies along b and the last at 19° from a, 90° apart.", "Up to 12 eV, the mean ε₂, smoothed by 0.1 eV, has peaks of 4.5 at 7.3 eV and 2.9 at 10.2 eV.", "The onsets share the error of HSE06's gap. In our tests on crystals other than halides to which it gave 4 to 6 eV, HSE06 missed 14 measured band gaps by 0.4 eV on average, nearly always too narrow, and 28 edges of absorption by as much, either way."]}, "run_times": {"this_property": ["HSE06 single point with band energies (12 atoms, 30 k-points, bands at 4 k-points): 13 s on 16 vCPUs (AMD EPYC).", "r²SCAN single point with independent-particle optics (12 atoms, 96 k-points, 48-point k-mesh for the optics, 100 bands, k·p interpolation between the k-points): 53 s on 4 vCPUs (AMD EPYC).", "r²SCAN single point with independent-particle optics (12 atoms, 96 k-points, 1 k-point for the optics, 28 empty bands): 16 s on 4 vCPUs (AMD EPYC).", "Together these used 8.1 vCPU-minutes."]}}